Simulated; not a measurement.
{"formula": "BaAu2GeS4", "space_group": "I222", "property": "Bader charges", "method": {"name": "r²SCAN+rVV10, with Bader's analysis of the density", "program": "our DFT code", "known_error": "In our tests on over 100 crystals, our DFT code's and VASP's mean charges of an element differed by 0.01 e in the median, and by about 0.3 e at most, in perchlorates, where our DFT code's match a calculation with all the electrons."}, "notes": ["A Bader charge is not an oxidation state: in a salt it's usually smaller, and in an alloy it also counts how the atoms share the space.", "Our own script averages the atoms' charges, and gives any maximum of the density on a bond between two like atoms of a non-metal or metalloid to those atoms.", "The values leave out spin–orbit coupling."], "caution": "The crystal's structure or ground state is in some doubt; see the notes after the results.", "structure": {"cell": {"a": 6.365, "b": 7.697, "c": 8.048}, "sites": [["Ba", "2a", 0, 0, 0], ["Au", "4j", 0, 0.5, 0.1805], ["Ge", "2c", 0, 0, 0.5], ["S", "8k", 0.1976, 0.1696, 0.6636]], "relaxed_in": "r²SCAN+rVV10", "starting_structure": "a calculated one, made by putting other elements into a structure from the Materials Project or the Crystallography Open Database and relaxing it with the learned potential PET-OMat"}, "values": {"mean_charges_e": {"Ba": 1.56, "Au": 0.09, "Ge": 1.39, "S": -0.78}, "mean_basin_volumes_Å3": {"Ba": 27.8, "Au": 25.8, "Ge": 12.7, "S": 26.3}}, "ground_state": {"method": "r²SCAN+rVV10", "program": "our DFT code", "energy_above_hull_meV_per_atom": 16, "magnetic_order": "none"}, "notes_on_the_results": {"notes": ["The remaining notes are on the crystal's structure and ground state.", "The crystal lies 16 meV per atom above another structure of this formula, one built by analogy with a form of BaAu₂SnS₄, in space group C222_1.", "At its size, the gap in r²SCAN+rVV10 is typically 20 to 40% too narrow, by our tests, and can be under half the real one."]}, "run_times": {"this_property": ["Our DFT code, r²SCAN+rVV10 single point with Bader charges (8 atoms, 192 k-points): 20 s on 4 vCPUs (AMD EPYC)."]}}